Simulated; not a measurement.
{"step": "Al(C2H5)2(EtCp)* → Al(C2H5)(EtCp)* + C2H5*", "abbreviations": {"EtCp": "ethylcyclopentadienyl, C7H9"}, "face": "RuAl(100)", "about": "Part of a network of reactions for the thermal atomic layer deposition of RuAl on itself. The slab was cut from the crystal at rev-vdW-DF2's lattice (a = 2.993 Å), and is 8.8 Å thick, with its lowest 57% of atoms held and Al outermost. In rev-vdW-DF2 it had the lowest surface energy of 8 endings of 5 low-index faces that aren't polar, each in its smallest cell, at chemical potentials midway between those of the film's equilibria with its two neighbouring solids. In rev-vdW-DF2's tests of this slab with Cl, CO and an adatom, a finer k-mesh than the energies' moved an energy of adsorption by up to 0.02 eV (0.9%), a wider cell (where the site was the same) by 0.02 eV (0.9%), and more held layers by 0.02 eV (1.2%), where the percentages are of those energies' mean size.", "method": "Plane-wave PAW DFT in our DFT code. rev-vdW-DF2 made the structures and vibrations, from starts that learned potentials proposed, and r²SCAN+rVV10, optB88-vdW and RPBE are single points on those structures. optB88-vdW is close kin to rev-vdW-DF2, so their agreement shows little, and RPBE has no dispersion, so it binds large fragments too weakly. A star marks what is adsorbed. Each fragment is alone in its cell on a clean face, where a film that grows is crowded and rough. Energies are electronic, with no zero-point energy unless they say so. The slab is Al72Ru54, with its lowest 72 atoms held, in a cell of 1.61 nm² by 30 Å, with a dipole correction. Its k-mesh is 2×2 shifted for structures and 3×3 for energies, which are extrapolated from a Gaussian smearing of 0.2 eV. Each energy had a search for lower electronic states. rev-vdW-DF2's also tested for a magnet, and the other methods have spin only where it found one. Wavenumbers are with the slab held still, so by the reduced mass the stretch of a bond to one of its atoms is too low, by up to about half where that atom is much the lighter. Reactants and products are each at their lowest found, and apart, from runs that aren't among those timed here. Free molecules and solids were relaxed in rev-vdW-DF2 too, in cells and meshes of their own, and each method has one cutoff for them and the slab. Atoms count as bonded within 1.22 times the sum of their covalent radii plus 0.1 Å, and hollows of different stacking aren't told apart.", "search": "The learned potential PET-MAD began 18 scans and 40 guesses with the bonds half made, and refined the lowest, which it also tried at 24 other places. Another learned potential climbed from 32 copies of the lowest tops. A second search began from a low pose of Al(C2H5)2(EtCp)* that DFT had relaxed. DFT tried 4 of the lowest paths, and a lower one may exist. Moves between sites and conformers are taken to be faster than the step. One calculator jumped between all these structures, which is the likely cause of any warning on its trajectory's energy.", "known_errors": ["Against 15 barriers of small molecules on Ru, Rh, Ir and NiAl, derived from measurements (three are those of functionals that match molecular beams, one of them RPBE), the mean absolute error was 0.41 eV (46% of the mean size) in rev-vdW-DF2, 0.50 (55%) in r²SCAN+rVV10, 0.35 (39%) in optB88-vdW and 0.16 (18%) in RPBE. On average rev-vdW-DF2 put the 7 from the gas 0.56 eV (77%) too low, the 5 splittings on the surface 0.29 eV (31%) too low and the 3 recombinations 0.28 eV (22%) too high. In rev-vdW-DF2, 29 differences between them of over 0.2 eV (0.87 on average) were 58% off, and 86% had the right sign. So rev-vdW-DF2 missed our pass mark (0.2 eV and 25%, with differences under 50% off and 85% right in sign). RPBE met it. Trends between faces are barely tested. No measured case had a halogen, a precursor or a large ligand, or was on Mo or a silicide.", "In all 26 whole reactions that were checked against tabulated enthalpies (of metal halides, carbonyls and RuO₄), all four methods put the way from the gaseous precursor to the film too far uphill, by a mean 1.6 to 1.9 eV a molecule (47% to 57% of the mean size). Their spread doesn't show this error, and how it's shared among the steps is unknown.", "A random 162 steps were searched again on PET-MAD alone, about three times as hard and from another seed. In rev-vdW-DF2 its top was over 0.1 eV lower (about 14% of a typical barrier) in 24, and that much higher in 11. Only 10 of the lower ones were converged saddles that lead to the products, and those were at most 0.5 eV lower.", "As a test of the program alone, VASP made r²SCAN+rVV10 single points on the same structures for 1099 steps of smaller fragments without spin. Its barriers differed from our DFT code's by a mean 0.004 eV (0.6% of their mean size), and by at most 0.03."], "outcome": "The top is a saddle that was converged on DFT's forces, with a negative curvature along its mode. DFT relaxations from its two sides gave the structures before and after it. Those could stop at 0.05 eV/Å, so either may be a shelf and no true minimum.", "top_above_the_reactants_eV": {"rev-vdW-DF2": 0.77, "r²SCAN+rVV10": 0.86, "optB88-vdW": 0.75, "RPBE": 0.72, "range": "0.14 eV, 18% of their mean size (0.11 eV without RPBE)"}, "top_above_the_free_molecule_eV": {"rev-vdW-DF2": -1.15, "r²SCAN+rVV10": -1.01, "optB88-vdW": -1.24, "RPBE": 0.7, "range": "1.94 eV, 189% of their mean size (0.23 eV without RPBE)", "signs": "differ, but only by RPBE's"}, "reaction_energy_eV": {"rev-vdW-DF2": 0.15, "r²SCAN+rVV10": 0.21, "optB88-vdW": 0.18, "RPBE": -0.11, "range": "0.32 eV, 197% of their mean size (0.06 eV without RPBE)", "signs": "differ, but only by RPBE's"}, "rates": {"about": "By transition-state theory, at kT/h over the highest in free energy of the top and the two sides, with no tunnelling, diffusion or count of equivalent paths. Where two fragments meet, a constant is per site, and is to be multiplied by both coverages. The adsorbate's atoms vibrate harmonically on a rigid slab, with imaginary modes and those under 50 cm⁻¹ raised to that, which understates the entropy of what is loosely bound.", "°C": [200, 300, 400], "forward": {"rev-vdW-DF2_zero_point_change_to_the_top_eV": -0.01, "rev-vdW-DF2_prefactor_over_the_top_at_300_°C_per_s": "4.3e+12", "log10_rate_constant_per_s": {"rev-vdW-DF2": [4.5, 6.0, 7.0], "r²SCAN+rVV10": [3.6, 5.1, 6.3], "optB88-vdW": [4.7, 6.1, 7.1], "RPBE": [5.0, 6.3, 7.3], "range": [1.4, 1.2, 1.0], "range_without_RPBE": [1.1, 1.0, 0.8]}}, "backward": {"rev-vdW-DF2_zero_point_change_to_the_top_eV": -0.01, "rev-vdW-DF2_prefactor_over_the_top_at_300_°C_per_s": "1.5e+12", "log10_rate_constant_per_s": {"rev-vdW-DF2": [5.8, 6.9, 7.7], "r²SCAN+rVV10": [5.3, 6.5, 7.4], "optB88-vdW": [6.2, 7.2, 8.0], "RPBE": [3.4, 5.0, 6.0], "range": [2.8, 2.2, 2.0], "range_without_RPBE": [0.9, 0.7, 0.6]}}, "from_the_gas": {"about": "Of an ideal gas that is trapped at every collision, and then either leaves or takes this step, on 15 sites a nm².", "collisions_per_site_and_s_at_10_Pa": [6000.0, 5500.0, 5100.0], "log10_chance_per_collision": {"rev-vdW-DF2": [0.0, 0.0, 0.0], "r²SCAN+rVV10": [0.0, 0.0, -0.2], "optB88-vdW": [0.0, 0.0, 0.0], "RPBE": [-14.8, -13.5, -12.6], "range": [14.8, 13.5, 12.6], "range_without_RPBE": [0.0, 0.0, 0.2]}}}, "in_rev-vdW-DF2": {"apart": {"Al(C2H5)2(EtCp)*": "Al to 3 Al and 1 Ru; C to 1 Al (×4)", "Al(C2H5)(EtCp)*": "Al to 4 Al and 1 Ru; C to 1 Al (×3)", "C2H5*": "C to 1 Al"}, "along_the_path": {"before": {"eV_against_the_top_on_the_structures_mesh": -0.76, "parting_Al1–C9_Å": 2.13, "bonded": "Al to 4 Al and 1 Ru; C to 1 Al (×4)"}, "top": {"eV_against_the_top_on_the_structures_mesh": 0.0, "parting_Al1–C9_Å": 3.6, "bonded": "Al to 2 Al and 2 Ru; C to 1 Al (×5)"}, "after": {"eV_against_the_top_on_the_structures_mesh": -0.74, "parting_Al1–C9_Å": 4.7, "bonded": "Al to 4 Al and 1 Ru; C to 1 Al (×5)"}}, "at_the_top": {"bonds_to_the_slab_Å": {"Al1–Al(s)": [2.37, 2.52], "Al1–Ru(s)": [2.99, 3.0], "C9–Al(s)": [2.03], "C24–Al(s)": [2.16], "C26–Al(s)": [2.32], "C28–Al(s)": [2.07], "C30–Al(s)": [2.55]}, "own_bonds_Å": {"Al1–C2": 1.99, "C2–C5": 1.53, "C9–C12": 1.53, "C16–C20": 1.52, "C20–C23": 1.5, "C23–C24": 1.47, "Al1–C26": 2.14, "C24–C26": 1.57, "C26–C28": 1.57, "C23–C30": 1.38, "C28–C30": 1.5}, "bader_charge_e": -2.19, "bader_charges_e": {"Al1": 1.6, "C2": -0.65, "C5": 0.04, "C9": -0.62, "C12": 0.03, "C16": 0.02, "C20": 0.04, "C23": -0.07, "C24": -0.51, "C26": -0.92, "C28": -0.56, "C30": -0.25}, "work_function_eV": {"clean": 3.39, "with_it": 3.46}, "d_band_centre_of_the_bonded_atoms_when_clean_eV": -1.23, "largest_move_of_a_slab_atom_Å": 0.37, "wavenumbers_cm-1": "62i 45 60 64 74 80 86 100 131 137 154 173 177 198 224 225 231 234 265 304 310 323 381 430 447 526 555 573 588 597 605 688 739 763 817 851 870 874 894 909 920 934 952 968 978 980 983 1039 1048 1071 1105 1139 1149 1160 1198 1202 1207 1214 1234 1260 1336 1345 1358 1360 1389 1390 1392 1420 1436 1438 1439 1448 1451 1508 2790 2849 2853 2874 2901 2907 2907 2911 2912 2916 2921 2938 2951 2958 2963 2982 2984 3012 3071", "structure_Å": "Al1 0.00 0.00 1.59; C2 0.77 -0.86 3.21; H3 1.18 -1.85 2.95; H4 -0.09 -1.06 3.88; C5 1.83 -0.02 3.94; H6 1.43 0.96 4.26; H7 2.21 -0.53 4.84; H8 2.70 0.19 3.29; C9 -3.31 -1.19 2.38; H10 -2.72 -0.34 2.78; H11 -4.36 -0.98 2.67; C12 -2.85 -2.49 3.06; H13 -2.84 -2.43 4.16; H14 -3.49 -3.34 2.78; H15 -1.82 -2.77 2.75; C16 -2.44 6.32 3.49; H17 -3.25 6.94 3.88; H18 -1.66 6.25 4.26; H19 -1.99 6.85 2.62; C20 -2.95 4.94 3.09; H21 -3.78 5.04 2.36; H22 -3.41 4.44 3.97; C23 -1.93 3.99 2.54; C24 -2.29 2.64 2.09; H25 -3.11 2.16 2.65; C26 -0.94 1.84 2.17; H27 -0.94 1.37 3.18; C28 0.18 2.94 2.11; H29 0.98 2.75 2.84; C30 -0.57 4.20 2.44; H31 -0.07 5.11 2.78; Ru(s) 1.04 0.86 -1.09; Ru(s) -1.03 -1.17 -0.96; Al(s) 1.25 -1.40 -0.08; Al(s) -1.26 1.17 -0.03; Al(s) -3.19 -1.19 0.35; Al(s) -3.13 2.98 0.13; Al(s) 0.99 3.00 0.21; Al(s) -1.04 5.09 0.10"}}, "notes": ["Whatever has over nine atoms other than H is in a wider cell than the rest. Each energy is taken against its own cell's clean slab.", "No barrier was sought between the gas and its adsorbed state."], "doubts": ["Some of these results are doubtful; see the notes after them."], "notes_on_the_results": {"doubts": ["Al(C2H5)2(EtCp)* has a ring that lies on the slab, and holds its Al by only one carbon, so it's well on the way to splitting."]}, "run_times": ["a search for a fragment's poses with the learned potential PET-MAD (157 atoms): 1,747 s on 16 vCPUs (AMD EPYC).", "a search for a step's saddles with the learned potential PET-MAD, 2 runs (157 atoms): 4,563 to 4,784 s each on 16 vCPUs (AMD EPYC 9755, Intel Xeon).", "rev-vdW-DF2 search for a saddle and its ends in our DFT code, with the learned potential PET-MAD choosing the steps, 2 runs (157 atoms): 1,533 to 3,422 s each on 16 vCPUs (AMD EPYC, AMD EPYC 9755).", "rev-vdW-DF2 relaxation of a slab in our DFT code (126 atoms): 84 s on 16 vCPUs (AMD EPYC).", "rev-vdW-DF2 single point on a slab in our DFT code, with a search for lower electronic states, 3 runs (126 to 157 atoms): 59 to 729 s each on 16 vCPUs (AMD EPYC, AMD EPYC 9755).", "r²SCAN+rVV10 single point on a slab in our DFT code, with a search for lower electronic states, 2 runs (126 to 157 atoms): 273 to 630 s each on 16 vCPUs (AMD EPYC, AMD EPYC 9755).", "optB88-vdW single point on a slab in our DFT code, with a search for lower electronic states, 2 runs (126 to 157 atoms): 100 to 227 s each on 16 vCPUs (AMD EPYC, AMD EPYC 9755).", "RPBE single point on a slab in our DFT code, with a search for lower electronic states, 2 runs (126 to 157 atoms): 68 to 177 s each on 16 vCPUs (AMD EPYC, AMD EPYC 9755).", "searches for saddles and their ends with a learned potential, and not DFT (157 atoms): 14 s on one shared H100.", "rev-vdW-DF2 force constants of an adsorbate by finite differences in our DFT code, 6 runs (157 atoms): 2,089 to 2,661 s each on 16 vCPUs (AMD EPYC 9755)."]}